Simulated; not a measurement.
{"formula": "Rb2KNiF6", "space_group": "I4/mmm", "property": "refractive index and optical absorption", "method": {"name": "r²SCAN+U by independent particles, moved to HSE06's gap, without excitons, local fields, phonons or spin–orbit coupling", "program": "dft", "known_error": "We have no test on magnets, and in our tests on 54 other crystals with direct gaps over 1.2 eV, it missed the refractive index measured below the gap by 3% on average."}, "notes": ["The onsets share the error of HSE06's gap. In our tests on 44 magnetic insulators of 3d metals, HSE06 missed the measured gap, mostly an edge of absorption, by 0.7 eV on average, and was usually too wide.", "Coordinates of k are in the reciprocal axes of the conventional cell.", "The remaining notes are on the crystal's structure and ground state.", "In our tests on five chlorides and bromides, the gap in r²SCAN with a U was up to 1.5 eV too narrow. We have tested no fluoride, whose gap may be several eV too narrow.", "r²SCAN+U can choose the wrong magnetic order, or give one to a crystal that really has none.", "With a U, an order of the d orbitals can distort a crystal far more than it really does."], "caution": "Some of these results are doubtful; see the notes after them.", "structure": {"cell": {"a": 6.234, "c": 8.538}, "sites": [["Rb", "4d", 0, 0.5, 0.25], ["K", "2a", 0, 0, 0], ["Ni", "2b", 0, 0, 0.5], ["F", "4e", 0, 0, 0.2912], ["F", "8h", 0.2823, 0.2823, 0]], "relaxed_in": "r²SCAN+U (U = 2.4 eV on Ni)", "starting_structure": "a calculated one from the Materials Project"}, "values": {"refractive_index_at_long_wavelengths": 1.5, "electronic_permittivity": 2.26, "refractive_index_at_589_nm": 1.52, "refractive_index_at_589_nm_by_polarisation": {"across c": 1.51, "along c": 1.55}, "birefringence_at_long_wavelengths": 0.04, "birefringence_at_589_nm": 0.04, "abbe_number": 33, "onset_of_direct_absorption_at_1_per_μm_eV": 3.11, "onset_above_band_gap_eV": 0.14, "onset_of_direct_absorption_at_10_per_μm_eV": 4.86, "direct_absorption_at_589_nm_per_μm": 0, "efficiency_of_an_ideal_solar_cell_0.5_μm_thick_by_direct_absorption_percent": 1.4}, "ground_state": {"method": "r²SCAN+U", "program": "dft", "energy_above_hull_meV_per_atom": 0, "magnetic_order": "ferromagnetic", "kind_of_order_is_decided_in_this_method": false}, "notes_on_the_results": {"notes": ["Every transition is moved up by 1.82 eV, which makes the least direct gap 3.09 eV, as in HSE06. The band gap in HSE06 is 2.96 eV, and without phonons nothing is absorbed between the two.", "The transition across r²SCAN+U's least direct gap, at a point near k = (0.6, 0, 0), is forbidden or nearly so: its Kane energy 2|p|²/m is under 0.01 eV. No transition at that point up to 3.0 eV higher has a mean Kane energy of 1 eV.", "Some polarisation reaches 1 per μm at 3.09 eV, and each has done so by 4.64 eV. But they don't all reach it at once until 4.81 eV. By axis, it is first reached at 3.09 eV across c and 4.63 eV along c.", "Up to 10 eV, the mean ε₂, smoothed, has 7 peaks, of which the lowest in energy and the most prominent are 0.71 at 5.0 eV, 2.5 at 6.8 eV, 1.3 at 7.9 eV and 0.79 at 9.1 eV.", "Sunlight (AM1.5G) offers 2.1 mA/cm² above the band gap of 2.96 eV, of which a film 500 nm thick on a mirror, with no reflection at its front, absorbs 0.6 by direct transitions. With only the radiative loss of a perfect absorber with that gap, a film's efficiency would be 1.4%. That is as uncertain as the absorption near the edge.", "The shift exceeds the gap that it corrects, so the strength of the absorption near the edge is uncertain. Where that absorption is strong, the index is uncertain too, even at long wavelengths. In a magnet one shift for all transitions is crude, and those within an ion's own shell, which colour many such crystals, are missing.", "The remaining notes are on the crystal's structure and ground state.", "The crystal's relaxation began in space group Fm-3m with 10 atoms in the primitive cell, and didn't keep that symmetry.", "The magnetic order is undecided, since the lowest states are too close to rank with confidence."]}, "run_times": {"this_property": ["HSE06 single point with band energies (10 atoms, 75 k-points, bands at 6 k-points, spin-polarised): 32 s on 16 vCPUs (AMD EPYC).", "r²SCAN+U single point with independent-particle optics, 2 runs (10 atoms, 6×6×6 k-mesh, spin-polarised): 62 s (1 k-point for the optics, 19 empty bands) and 3.6 min (40 empty bands) on 4 vCPUs.", "Together these used 27 vCPU-minutes."]}}